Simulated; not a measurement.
{"subject": "A step of wet etching: the Si–N bond of Si(NH₂)F₂–NHSiH₃, attacked in water by H₂F₃⁻, with 3 further water molecules", "context": "The cluster is a free molecule that stands for one site of silicon nitride, with no lattice to hold it. The etchant is met in concentrated HF. Clusters and etchants are crossed systematically, so this needn't be a workable etch, and one step's rate isn't a film's etch rate.", "cluster_smiles": "N[Si:1](F)(F)[NH:2][SiH3]", "etchant_smiles": "[F-:3].F.F", "numbered_atoms": "1 is the centre, 2 leaves it, and 3 or an atom like it attacks. Protons on N, O, S and halogens are free to move, so the names are of the starting forms.", "total_charge": -1, "method": {"search": "A learned potential (OrbMol-v2), with a correction for the solvent that we fitted to DFT, searched at random for the complexes, intermediates and saddles, with protons passing directly or by way of the other molecules. It kept only paths on which the named etchant breaks the named bond, though a water may bind the centre too, and which leave the cluster's other bonds whole. So an attack by another of the molecules, on another bond or on a capping group may be faster. Most of that search ran on a quicker network that we taught to copy the potential, which then refined the lowest. All structures are closed shells, so no path by way of radicals, or of the solid's own electrons and holes, was searched.", "structures_and_vibrations": "B3LYP-D4 in PySCF, in a C-PCM continuum of water with SMD's radii (but at least 2 Å for metals), then converged the lowest candidates, followed each saddle downhill to both its ends by relaxations in short steps, and gave the vibrations, by differences of its forces. Its basis is def2-SVP on H to F, and def2-TZVP on heavier atoms without the main groups' f functions, with diffuse functions on N, chalcogens and halogens. Every structure, vibration and energy here is from DFT or beyond. ", "energies": "Final energies are single points by PySCF, in the def2-TZVPD basis with density fitting, in SMD's continuum of water at 25 °C, with SMD18's radii for Br and I and at least 2 Å for each metal. Elements past Kr have def2's scalar-relativistic core potentials, and there is no other relativity, no spin–orbit coupling and no counterpoise correction. The second continuum is C-PCM, with 1.2 times the van der Waals radii (1.32 Å for H, and at least 2.4 Å for metals) and no surface tensions. The values in a vacuum are on the same structures. There most ions with two or more negative charges don't bind their last electrons, which only the basis holds in. CCSD(T) is a composite estimate of its basis limit in a vacuum, with ωB97M-V's solvation energy added: Hartree–Fock in quadruple zeta, MP2's correlation extrapolated from triple and quadruple zeta (both by PySCF), and Psi4's DLPNO-CCSD(T) less its local MP2 in triple zeta, with its normal cut-offs, but for a tight one on pairs and looser ones on triples. The bases are jun-cc-pV(n+d)Z for H, B to F and Al to Cl, cc-pwCVnZ for the d block, and aug-cc-pwCVnZ less its highest diffuse shell for the heavier p block, with core potentials from Cu on. The d block's outer cores and the heavier p block's d shells are correlated, and other cores are frozen. On 14 small reactions of ours, the local approximation was 0.014 eV (0.6% of their mean size) from canonical CCSD(T) on average, and at most 0.04 eV (3%), and bound every complex a little too weakly.", "charges_and_bond_orders": "Charges, Wiberg's bond orders (both in intrinsic atomic orbitals) and frontier levels are ωB97M-V's in SMD. Atoms are numbered by their lines in that point's own structure, and angles are in degrees.", "free_energies": "A free energy adds to each method's energy the zero-point and thermal terms of a rigid rotor and harmonic oscillator, with Grimme's free-rotor entropy for soft modes, at 1 mol/L. Each state is the lowest arrangement that was found for it, with no symmetry number or entropy of conformers, so values are for one bond. Changes of conformer and of hydrogen bonds, the moves of protons away from an intermediate's centre or within the reactants' and products' complexes, and a metal's uptake of water are all taken to be fast.", "barriers_and_rates": "The barrier is the largest rise in free energy along the path, from the separate reactants, their complex, or any intermediate that is reached before that rise's top. B3LYP-D4, with estimated thermal terms, judges which minima off the path are so reached. But where such a minimum seemed deep enough to raise the barrier, and its way in lay within about 30 kJ/mol of that top, ωB97M-V at 25 °C settles it for all methods. Every method's barrier is along the path that is lowest by ωB97M-V, which needn't be its own lowest. Rates are Eyring's, with no tunnelling or recrossing. The continuum is that of pure water at 25 °C at every temperature, which is a rough stand-in for a hot or concentrated bath, and its own entropy is counted in the energy. Bringing molecules together costs a gas's entropy here, so a barrier from the separate reactants probably grows too fast with temperature, by roughly 15 kJ/mol in 100 K, and these rates give no reliable activation energy."}, "known_errors": "These calculations missed their check against measurements, in every method. On 31 measured rates of molecules in water, ωB97M-V's barriers are 13 kJ/mol (17%) off on average, which is over a hundredfold in rate. It orders 49 of 53 clearly different pairs of molecules' rates rightly, but its differences are about as far off as the measured ones are large. Against 19 etch rates of Si, Ge and their compounds, each taken as one site's barrier, it's 27 kJ/mol (30%) off, and orders only 16 of 21 clear pairs rightly, so it doesn't predict selectivities. Its 22 activation energies are 30 kJ/mol (51%) too low on average. No molecule tested an oxidation, fluoride's attack on Si, or any bond of Si or Ge but Si–O, and nothing tested HfO₂, ZrO₂, a low-k film or any III–V compound but AlN. For Si–N bonds, ωB97M-V's barriers are 38 kJ/mol (40%) too low on average against six etch rates of silicon nitride, and they wrongly make it faster than silica in dilute HF. In our own tests, three new searches in place of the one, with an earlier and less thorough way of following them up, moved 102 barriers by 4 kJ/mol (6%) on average, 13 of them by over 10, and by at most 26. Converging and vibrating the structures again in a triple-zeta basis on every atom moved 21 smaller cases' barriers by 1.2 kJ/mol (1.4%) on average, and by at most 4. The forces leave out the grid's response. Adding it, on a finer grid, moved 34 structures' free energies by 0.3 kJ/mol on average (0.4% of a typical barrier), and by at most 3.", "separate_reactants": {"about": "The zero of every level is the cluster alone at 1 mol/L, and the etchant together with its waters at 1 mol/L, each in the continuum.", "cluster": {"centre": "Si2", "centre's_charge": 1.97, "centre's_neighbours": [{"atoms": "Si2–N5", "group": "NH(Si), which leaves", "length_ang": 1.686, "bond_order": 0.83, "charge": -1.21, "hydrogen_bonds_accepted": 0}, {"atoms": "Si2–N1", "group": "NH₂", "length_ang": 1.676, "bond_order": 0.87, "charge": -1.06, "hydrogen_bonds_accepted": 0, "angle_from_the_leaving_atom": 112}, {"atoms": "Si2–F3", "group": "F", "length_ang": 1.616, "bond_order": 0.62, "charge": -0.59, "hydrogen_bonds_accepted": 0, "angle_from_the_leaving_atom": 107}, {"atoms": "Si2–F4", "group": "F", "length_ang": 1.615, "bond_order": 0.62, "charge": -0.59, "hydrogen_bonds_accepted": 0, "angle_from_the_leaving_atom": 114}], "highest_filled_eV": -10.246, "lowest_empty_eV": 0.798}, "etchant_with_its_waters": {"molecules": "HF₂⁻ + HF + 3 H₂O", "highest_filled_eV": -11.493}}, "mechanism": "associative: the centre takes a new group, and the bond breaks afterwards", "lowest_path_found": [{"point": "the reactants' complex", "molecules": "Si₂H₆N₂F₂ + HF₂⁻ + HF + 3 H₂O", "free_energy_at_25_C_kJ_per_mol": {"ωB97M-V": 26.8, "PBE0-D3(BJ)": 26.1, "r²SCAN-D4": 21.9, "LC-ωPBE-D3(BJ)": 32.2, "ωB97M-V in C-PCM": 33.2}, "energy_without_thermal_terms_by_ωB97M-V_kJ_per_mol": -38.4, "centre": "Si2", "centre's_charge": 1.96, "centre's_neighbours": [{"atoms": "Si2–N5", "group": "NH(Si), which leaves", "length_ang": 1.678, "bond_order": 0.85, "charge": -1.22, "hydrogen_bonds_accepted": 0}, {"atoms": "Si2–N1", "group": "NH₂", "length_ang": 1.692, "bond_order": 0.84, "charge": -1.04, "hydrogen_bonds_accepted": 1, "angle_from_the_leaving_atom": 113}, {"atoms": "Si2–F3", "group": "F", "length_ang": 1.615, "bond_order": 0.62, "charge": -0.58, "hydrogen_bonds_accepted": 0, "angle_from_the_leaving_atom": 107}, {"atoms": "Si2–F4", "group": "F", "length_ang": 1.615, "bond_order": 0.62, "charge": -0.59, "hydrogen_bonds_accepted": 0, "angle_from_the_leaving_atom": 114}]}, {"point": "saddle 1", "what": "Between the two ends of its descents, Si2–F8 forms and H19 moves from F8 to O11.", "unstable_mode_per_cm": "144i", "that_mode_mostly_changes": ["Si2–F8", "O11–H19", "F8–H19"], "free_energy_at_25_C_kJ_per_mol": {"ωB97M-V": 34.2, "PBE0-D3(BJ)": 36.4, "r²SCAN-D4": 24.4, "LC-ωPBE-D3(BJ)": 40.2, "ωB97M-V in C-PCM": 44.5}, "energy_without_thermal_terms_by_ωB97M-V_kJ_per_mol": -32.1, "centre": "Si2", "centre's_charge": 1.94, "centre's_neighbours": [{"atoms": "Si2–N5", "group": "NH(Si), which leaves", "length_ang": 1.696, "bond_order": 0.81, "charge": -1.2, "hydrogen_bonds_accepted": 0}, {"atoms": "Si2–N1", "group": "NH₂", "length_ang": 1.708, "bond_order": 0.8, "charge": -1.03, "hydrogen_bonds_accepted": 1, "angle_from_the_leaving_atom": 122}, {"atoms": "Si2–F3", "group": "F", "length_ang": 1.635, "bond_order": 0.58, "charge": -0.6, "hydrogen_bonds_accepted": 0, "angle_from_the_leaving_atom": 101}, {"atoms": "Si2–F4", "group": "F", "length_ang": 1.617, "bond_order": 0.62, "charge": -0.58, "hydrogen_bonds_accepted": 0, "angle_from_the_leaving_atom": 114}, {"atoms": "Si2–F8", "group": "F", "length_ang": 2.471, "bond_order": 0.12, "charge": -0.62, "hydrogen_bonds_accepted": 1, "angle_from_the_leaving_atom": 82}], "other_changing_bonds": [{"atoms": "F8–H19", "length_ang": 1.151, "bond_order": 0.4}, {"atoms": "O11–H19", "length_ang": 1.199, "bond_order": 0.43}]}, {"point": "intermediate 1", "what": "an adduct", "molecules": "Si₂H₆N₂F₃⁻ + 2 HF + 3 H₂O", "free_energy_at_25_C_kJ_per_mol": {"ωB97M-V": -2.0, "PBE0-D3(BJ)": 2.2, "r²SCAN-D4": -7.8, "LC-ωPBE-D3(BJ)": 2.4, "ωB97M-V in C-PCM": 12.9}, "energy_without_thermal_terms_by_ωB97M-V_kJ_per_mol": -76.5, "centre": "Si2", "centre's_charge": 1.92, "centre's_neighbours": [{"atoms": "Si2–N5", "group": "NH(Si), which leaves", "length_ang": 1.738, "bond_order": 0.74, "charge": -1.17, "hydrogen_bonds_accepted": 1}, {"atoms": "Si2–N1", "group": "NH₂", "length_ang": 1.769, "bond_order": 0.68, "charge": -0.94, "hydrogen_bonds_accepted": 1, "angle_from_the_leaving_atom": 126}, {"atoms": "Si2–F3", "group": "F", "length_ang": 1.732, "bond_order": 0.46, "charge": -0.62, "hydrogen_bonds_accepted": 1, "angle_from_the_leaving_atom": 90}, {"atoms": "Si2–F4", "group": "F", "length_ang": 1.64, "bond_order": 0.6, "charge": -0.6, "hydrogen_bonds_accepted": 0, "angle_from_the_leaving_atom": 119}, {"atoms": "Si2–F7", "group": "F", "length_ang": 1.729, "bond_order": 0.47, "charge": -0.63, "hydrogen_bonds_accepted": 1, "angle_from_the_leaving_atom": 91}]}, {"point": "saddle 2", "what": "Between the two ends of its descents, H20 moves from F7 to F9, H22 moves from O10 to N1 and H24 moves from O11 to O10.", "unstable_mode_per_cm": "410i", "that_mode_mostly_changes": ["O10–H24", "O11–H24"], "free_energy_at_25_C_kJ_per_mol": {"ωB97M-V": 12.6, "PBE0-D3(BJ)": 10.6, "r²SCAN-D4": -2.7, "LC-ωPBE-D3(BJ)": 15.7, "ωB97M-V in C-PCM": 25.4}, "energy_without_thermal_terms_by_ωB97M-V_kJ_per_mol": -66.9, "centre": "Si2", "centre's_charge": 1.91, "centre's_neighbours": [{"atoms": "Si2–N5", "group": "NH(Si), which leaves", "length_ang": 1.746, "bond_order": 0.73, "charge": -1.18, "hydrogen_bonds_accepted": 1}, {"atoms": "Si2–N1", "group": "NH₂", "length_ang": 1.746, "bond_order": 0.74, "charge": -1.0, "hydrogen_bonds_accepted": 1, "angle_from_the_leaving_atom": 127}, {"atoms": "Si2–F3", "group": "F", "length_ang": 1.648, "bond_order": 0.58, "charge": -0.61, "hydrogen_bonds_accepted": 0, "angle_from_the_leaving_atom": 116}, {"atoms": "Si2–F4", "group": "F", "length_ang": 1.709, "bond_order": 0.5, "charge": -0.66, "hydrogen_bonds_accepted": 0, "angle_from_the_leaving_atom": 92}, {"atoms": "Si2–F8", "group": "F", "length_ang": 1.769, "bond_order": 0.42, "charge": -0.62, "hydrogen_bonds_accepted": 1, "angle_from_the_leaving_atom": 88}], "other_changing_bonds": [{"atoms": "N1–H22", "length_ang": 1.737, "bond_order": 0.14}, {"atoms": "F7–H20", "length_ang": 1.076, "bond_order": 0.47}, {"atoms": "F9–H20", "length_ang": 1.222, "bond_order": 0.34}, {"atoms": "O10–H24", "length_ang": 1.279, "bond_order": 0.36}, {"atoms": "O11–H24", "length_ang": 1.154, "bond_order": 0.48}]}, {"point": "intermediate 2", "what": "an adduct", "molecules": "Si₂H₇N₂F₃ + HF₂⁻ + 3 H₂O", "free_energy_at_25_C_kJ_per_mol": {"ωB97M-V": -47.4, "PBE0-D3(BJ)": -38.7, "r²SCAN-D4": -49.2, "LC-ωPBE-D3(BJ)": -39.3, "ωB97M-V in C-PCM": -39.4}, "energy_without_thermal_terms_by_ωB97M-V_kJ_per_mol": -120.6, "centre": "Si2", "centre's_charge": 1.96, "centre's_neighbours": [{"atoms": "Si2–N5", "group": "NH(Si), which leaves", "length_ang": 1.708, "bond_order": 0.8, "charge": -1.2, "hydrogen_bonds_accepted": 0}, {"atoms": "Si2–N1", "group": "NH₃", "length_ang": 1.928, "bond_order": 0.47, "charge": -0.78, "hydrogen_bonds_accepted": 0, "angle_from_the_leaving_atom": 93}, {"atoms": "Si2–F3", "group": "F", "length_ang": 1.643, "bond_order": 0.58, "charge": -0.61, "hydrogen_bonds_accepted": 0, "angle_from_the_leaving_atom": 123}, {"atoms": "Si2–F4", "group": "F", "length_ang": 1.694, "bond_order": 0.52, "charge": -0.63, "hydrogen_bonds_accepted": 0, "angle_from_the_leaving_atom": 92}, {"atoms": "Si2–F7", "group": "F", "length_ang": 1.644, "bond_order": 0.58, "charge": -0.61, "hydrogen_bonds_accepted": 0, "angle_from_the_leaving_atom": 124}]}, {"point": "saddle 3", "what": "Between the two ends of its descents, Si2–O11 forms.", "unstable_mode_per_cm": "87i", "that_mode_mostly_changes": ["Si2–O11"], "free_energy_at_25_C_kJ_per_mol": {"ωB97M-V": -18.9, "PBE0-D3(BJ)": -4.6, "r²SCAN-D4": -21.8, "LC-ωPBE-D3(BJ)": -7.6, "ωB97M-V in C-PCM": -9.3}, "energy_without_thermal_terms_by_ωB97M-V_kJ_per_mol": -101.0, "centre": "Si2", "centre's_charge": 1.93, "centre's_neighbours": [{"atoms": "Si2–N5", "group": "NH(Si), which leaves", "length_ang": 1.726, "bond_order": 0.78, "charge": -1.18, "hydrogen_bonds_accepted": 0}, {"atoms": "Si2–N1", "group": "NH₃", "length_ang": 1.9, "bond_order": 0.51, "charge": -0.77, "hydrogen_bonds_accepted": 0, "angle_from_the_leaving_atom": 154}, {"atoms": "Si2–F3", "group": "F", "length_ang": 1.645, "bond_order": 0.57, "charge": -0.61, "hydrogen_bonds_accepted": 0, "angle_from_the_leaving_atom": 110}, {"atoms": "Si2–F4", "group": "F", "length_ang": 1.686, "bond_order": 0.51, "charge": -0.63, "hydrogen_bonds_accepted": 0, "angle_from_the_leaving_atom": 92}, {"atoms": "Si2–F9", "group": "F", "length_ang": 1.702, "bond_order": 0.5, "charge": -0.61, "hydrogen_bonds_accepted": 1, "angle_from_the_leaving_atom": 92}, {"atoms": "Si2–O11", "group": "OH₂", "length_ang": 2.737, "bond_order": 0.09, "charge": -0.81, "hydrogen_bonds_accepted": 0, "angle_from_the_leaving_atom": 81}]}, {"point": "intermediate 3", "what": "an adduct", "molecules": "Si₂H₉N₂OF₃ + HF₂⁻ + 2 H₂O", "free_energy_at_25_C_kJ_per_mol": {"ωB97M-V": -37.5, "PBE0-D3(BJ)": -24.2, "r²SCAN-D4": -41.6, "LC-ωPBE-D3(BJ)": -29.3, "ωB97M-V in C-PCM": -30.1}, "energy_without_thermal_terms_by_ωB97M-V_kJ_per_mol": -122.4, "centre": "Si2", "centre's_charge": 1.89, "centre's_neighbours": [{"atoms": "Si2–N5", "group": "NH(Si), which leaves", "length_ang": 1.766, "bond_order": 0.68, "charge": -1.19, "hydrogen_bonds_accepted": 0}, {"atoms": "Si2–N1", "group": "NH₃", "length_ang": 1.96, "bond_order": 0.46, "charge": -0.76, "hydrogen_bonds_accepted": 0, "angle_from_the_leaving_atom": 175}, {"atoms": "Si2–F3", "group": "F", "length_ang": 1.698, "bond_order": 0.51, "charge": -0.65, "hydrogen_bonds_accepted": 0, "angle_from_the_leaving_atom": 99}, {"atoms": "Si2–F4", "group": "F", "length_ang": 1.698, "bond_order": 0.49, "charge": -0.64, "hydrogen_bonds_accepted": 0, "angle_from_the_leaving_atom": 93}, {"atoms": "Si2–F9", "group": "F", "length_ang": 1.717, "bond_order": 0.48, "charge": -0.62, "hydrogen_bonds_accepted": 1, "angle_from_the_leaving_atom": 93}, {"atoms": "Si2–O11", "group": "OH₂", "length_ang": 1.925, "bond_order": 0.39, "charge": -0.72, "hydrogen_bonds_accepted": 0, "angle_from_the_leaving_atom": 91}]}, {"point": "saddle 4", "what": "Between the two ends of its descents, H19 moves from F7 to O10, H21 moves from O10 to N5 and H24 moves from O11 to F8.", "unstable_mode_per_cm": "955i", "that_mode_mostly_changes": ["N5–H21", "O10–H21", "O10–H19", "F7–H19"], "free_energy_at_25_C_kJ_per_mol": {"ωB97M-V": -17.4, "PBE0-D3(BJ)": -15.5, "r²SCAN-D4": -35.2, "LC-ωPBE-D3(BJ)": -19.8, "ωB97M-V in C-PCM": -8.9}, "energy_without_thermal_terms_by_ωB97M-V_kJ_per_mol": -83.5, "centre": "Si2", "centre's_charge": 1.9, "centre's_neighbours": [{"atoms": "Si2–N5", "group": "NH(Si), which leaves", "length_ang": 1.87, "bond_order": 0.56, "charge": -1.08, "hydrogen_bonds_accepted": 1}, {"atoms": "Si2–N1", "group": "NH₃", "length_ang": 1.949, "bond_order": 0.45, "charge": -0.77, "hydrogen_bonds_accepted": 0, "angle_from_the_leaving_atom": 89}, {"atoms": "Si2–F3", "group": "F", "length_ang": 1.698, "bond_order": 0.5, "charge": -0.65, "hydrogen_bonds_accepted": 0, "angle_from_the_leaving_atom": 91}, {"atoms": "Si2–F4", "group": "F", "length_ang": 1.698, "bond_order": 0.52, "charge": -0.65, "hydrogen_bonds_accepted": 0, "angle_from_the_leaving_atom": 91}, {"atoms": "Si2–F9", "group": "F", "length_ang": 1.699, "bond_order": 0.49, "charge": -0.64, "hydrogen_bonds_accepted": 0, "angle_from_the_leaving_atom": 93}, {"atoms": "Si2–O11", "group": "OH₂", "length_ang": 1.812, "bond_order": 0.49, "charge": -0.77, "hydrogen_bonds_accepted": 0, "angle_from_the_leaving_atom": 178}], "other_changing_bonds": [{"atoms": "N5–H21", "length_ang": 1.383, "bond_order": 0.35}, {"atoms": "F7–H19", "length_ang": 1.149, "bond_order": 0.4}, {"atoms": "F8–H24", "length_ang": 1.147, "bond_order": 0.4}, {"atoms": "O10–H19", "length_ang": 1.2, "bond_order": 0.44}, {"atoms": "O10–H21", "length_ang": 1.156, "bond_order": 0.49}, {"atoms": "O11–H24", "length_ang": 1.196, "bond_order": 0.43}]}, {"point": "intermediate 4", "what": "an adduct", "molecules": "Si₂H₉N₂OF₃ + HF₂⁻ + 2 H₂O", "free_energy_at_25_C_kJ_per_mol": {"ωB97M-V": -78.3, "PBE0-D3(BJ)": -63.2, "r²SCAN-D4": -80.6, "LC-ωPBE-D3(BJ)": -73.1, "ωB97M-V in C-PCM": -56.4}, "energy_without_thermal_terms_by_ωB97M-V_kJ_per_mol": -168.9, "centre": "Si2", "centre's_charge": 1.91, "centre's_neighbours": [{"atoms": "Si2–N5", "group": "NH₂(Si), which leaves", "length_ang": 1.99, "bond_order": 0.42, "charge": -0.93, "hydrogen_bonds_accepted": 0}, {"atoms": "Si2–N1", "group": "NH₃", "length_ang": 1.933, "bond_order": 0.46, "charge": -0.77, "hydrogen_bonds_accepted": 0, "angle_from_the_leaving_atom": 91}, {"atoms": "Si2–F3", "group": "F", "length_ang": 1.693, "bond_order": 0.52, "charge": -0.62, "hydrogen_bonds_accepted": 0, "angle_from_the_leaving_atom": 88}, {"atoms": "Si2–F4", "group": "F", "length_ang": 1.715, "bond_order": 0.49, "charge": -0.62, "hydrogen_bonds_accepted": 1, "angle_from_the_leaving_atom": 85}, {"atoms": "Si2–F7", "group": "F", "length_ang": 1.688, "bond_order": 0.53, "charge": -0.64, "hydrogen_bonds_accepted": 0, "angle_from_the_leaving_atom": 175}, {"atoms": "Si2–O11", "group": "OH", "length_ang": 1.73, "bond_order": 0.6, "charge": -0.92, "hydrogen_bonds_accepted": 1, "angle_from_the_leaving_atom": 90}]}, {"point": "saddle 5", "what": "Between the two ends of its descents, Si2–N5 breaks.", "unstable_mode_per_cm": "62i", "that_mode_mostly_changes": ["Si2–N5"], "free_energy_at_25_C_kJ_per_mol": {"ωB97M-V": -53.9, "PBE0-D3(BJ)": -39.6, "r²SCAN-D4": -57.8, "LC-ωPBE-D3(BJ)": -43.5, "ωB97M-V in C-PCM": -38.5}, "energy_without_thermal_terms_by_ωB97M-V_kJ_per_mol": -130.6, "centre": "Si2", "centre's_charge": 2.0, "centre's_neighbours": [{"atoms": "Si2–N5", "group": "NH₂(Si), which leaves", "length_ang": 3.163, "bond_order": 0.05, "charge": -1.02, "hydrogen_bonds_accepted": 0}, {"atoms": "Si2–N1", "group": "NH₃", "length_ang": 1.916, "bond_order": 0.47, "charge": -0.78, "hydrogen_bonds_accepted": 0, "angle_from_the_leaving_atom": 91}, {"atoms": "Si2–F3", "group": "F", "length_ang": 1.67, "bond_order": 0.56, "charge": -0.62, "hydrogen_bonds_accepted": 0, "angle_from_the_leaving_atom": 84}, {"atoms": "Si2–F4", "group": "F", "length_ang": 1.633, "bond_order": 0.59, "charge": -0.6, "hydrogen_bonds_accepted": 0, "angle_from_the_leaving_atom": 176}, {"atoms": "Si2–F7", "group": "F", "length_ang": 1.649, "bond_order": 0.57, "charge": -0.58, "hydrogen_bonds_accepted": 1, "angle_from_the_leaving_atom": 70}, {"atoms": "Si2–O11", "group": "OH", "length_ang": 1.665, "bond_order": 0.71, "charge": -0.89, "hydrogen_bonds_accepted": 1, "angle_from_the_leaving_atom": 72}]}, {"point": "the products' complex", "molecules": "SiH₄NOF₄⁻ + SiH₆N⁺ + F⁻ + 2 H₂O", "free_energy_at_25_C_kJ_per_mol": {"ωB97M-V": -102.8, "PBE0-D3(BJ)": -84.1, "r²SCAN-D4": -107.0, "LC-ωPBE-D3(BJ)": -92.9, "ωB97M-V in C-PCM": -85.6}, "energy_without_thermal_terms_by_ωB97M-V_kJ_per_mol": -199.9, "centre": "Si2", "centre's_charge": 1.95, "centre's_neighbours": [{"atoms": "Si2–N5", "group": "NH₃(Si), which leaves", "length_ang": 3.733, "bond_order": 0, "charge": -0.81, "hydrogen_bonds_accepted": 0}, {"atoms": "Si2–N1", "group": "NH₃", "length_ang": 1.957, "bond_order": 0.43, "charge": -0.78, "hydrogen_bonds_accepted": 0}, {"atoms": "Si2–F3", "group": "F", "length_ang": 1.706, "bond_order": 0.5, "charge": -0.66, "hydrogen_bonds_accepted": 0}, {"atoms": "Si2–F4", "group": "F", "length_ang": 1.696, "bond_order": 0.52, "charge": -0.65, "hydrogen_bonds_accepted": 0}, {"atoms": "Si2–F8", "group": "F", "length_ang": 1.704, "bond_order": 0.49, "charge": -0.64, "hydrogen_bonds_accepted": 0}, {"atoms": "Si2–F9", "group": "F", "length_ang": 1.739, "bond_order": 0.47, "charge": -0.63, "hydrogen_bonds_accepted": 1}, {"atoms": "Si2–O11", "group": "OH", "length_ang": 1.742, "bond_order": 0.58, "charge": -0.92, "hydrogen_bonds_accepted": 1}]}], "another_path": {"mechanism": "associative: the centre takes a new group, and the bond breaks afterwards", "points": ["the reactants' complex", "saddle 1", "intermediate 1", "saddle 2", "intermediate 2", {"point": "saddle 6", "what": "Between the two ends of its descents, Si2–F8 forms.", "unstable_mode_per_cm": "85i", "that_mode_mostly_changes": ["Si2–F8"], "free_energy_at_25_C_kJ_per_mol": {"ωB97M-V": -20.1, "PBE0-D3(BJ)": -4.0, "r²SCAN-D4": -20.7, "LC-ωPBE-D3(BJ)": -9.3, "ωB97M-V in C-PCM": -3.1}, "energy_without_thermal_terms_by_ωB97M-V_kJ_per_mol": -91.3, "centre": "Si2", "centre's_charge": 1.94, "centre's_neighbours": [{"atoms": "Si2–N5", "group": "NH(Si), which leaves", "length_ang": 1.72, "bond_order": 0.74, "charge": -1.21, "hydrogen_bonds_accepted": 0}, {"atoms": "Si2–N1", "group": "NH₃", "length_ang": 1.906, "bond_order": 0.48, "charge": -0.77, "hydrogen_bonds_accepted": 0, "angle_from_the_leaving_atom": 103}, {"atoms": "Si2–F3", "group": "F", "length_ang": 1.687, "bond_order": 0.51, "charge": -0.6, "hydrogen_bonds_accepted": 1, "angle_from_the_leaving_atom": 97}, {"atoms": "Si2–F4", "group": "F", "length_ang": 1.668, "bond_order": 0.56, "charge": -0.59, "hydrogen_bonds_accepted": 1, "angle_from_the_leaving_atom": 108}, {"atoms": "Si2–F7", "group": "F", "length_ang": 1.666, "bond_order": 0.55, "charge": -0.62, "hydrogen_bonds_accepted": 0, "angle_from_the_leaving_atom": 100}, {"atoms": "Si2–F8", "group": "F", "length_ang": 2.576, "bond_order": 0.11, "charge": -0.61, "hydrogen_bonds_accepted": 2, "angle_from_the_leaving_atom": 175}]}, {"point": "intermediate 5", "what": "an adduct", "molecules": "Si₂H₇N₂F₄⁻ + HF + 3 H₂O", "free_energy_at_25_C_kJ_per_mol": {"ωB97M-V": -54.1, "PBE0-D3(BJ)": -41.6, "r²SCAN-D4": -56.3, "LC-ωPBE-D3(BJ)": -47.4, "ωB97M-V in C-PCM": -39.0}, "energy_without_thermal_terms_by_ωB97M-V_kJ_per_mol": -136.0, "centre": "Si2", "centre's_charge": 1.93, "centre's_neighbours": [{"atoms": "Si2–N5", "group": "NH(Si), which leaves", "length_ang": 1.832, "bond_order": 0.59, "charge": -1.16, "hydrogen_bonds_accepted": 1}, {"atoms": "Si2–N1", "group": "NH₃", "length_ang": 1.974, "bond_order": 0.42, "charge": -0.76, "hydrogen_bonds_accepted": 0, "angle_from_the_leaving_atom": 91}, {"atoms": "Si2–F3", "group": "F", "length_ang": 1.732, "bond_order": 0.47, "charge": -0.62, "hydrogen_bonds_accepted": 1, "angle_from_the_leaving_atom": 90}, {"atoms": "Si2–F4", "group": "F", "length_ang": 1.696, "bond_order": 0.52, "charge": -0.65, "hydrogen_bonds_accepted": 0, "angle_from_the_leaving_atom": 94}, {"atoms": "Si2–F7", "group": "F", "length_ang": 1.711, "bond_order": 0.48, "charge": -0.64, "hydrogen_bonds_accepted": 0, "angle_from_the_leaving_atom": 91}, {"atoms": "Si2–F9", "group": "F", "length_ang": 1.711, "bond_order": 0.51, "charge": -0.65, "hydrogen_bonds_accepted": 0, "angle_from_the_leaving_atom": 176}]}, {"point": "saddle 7", "what": "Between the two ends of its descents, H24 moves from F9 to O12 and H26 moves from O12 to N5.", "unstable_mode_per_cm": "907i", "that_mode_mostly_changes": ["N5–H26", "O12–H26", "F9–H24", "O12–H24"], "free_energy_at_25_C_kJ_per_mol": {"ωB97M-V": -53.4, "PBE0-D3(BJ)": -44.4, "r²SCAN-D4": -66.3, "LC-ωPBE-D3(BJ)": -49.1, "ωB97M-V in C-PCM": -38.4}, "energy_without_thermal_terms_by_ωB97M-V_kJ_per_mol": -126.7, "centre": "Si2", "centre's_charge": 1.92, "centre's_neighbours": [{"atoms": "Si2–N5", "group": "NH(Si), which leaves", "length_ang": 1.864, "bond_order": 0.55, "charge": -1.09, "hydrogen_bonds_accepted": 1}, {"atoms": "Si2–N1", "group": "NH₃", "length_ang": 1.945, "bond_order": 0.45, "charge": -0.77, "hydrogen_bonds_accepted": 0, "angle_from_the_leaving_atom": 91}, {"atoms": "Si2–F3", "group": "F", "length_ang": 1.69, "bond_order": 0.53, "charge": -0.64, "hydrogen_bonds_accepted": 0, "angle_from_the_leaving_atom": 92}, {"atoms": "Si2–F4", "group": "F", "length_ang": 1.715, "bond_order": 0.48, "charge": -0.62, "hydrogen_bonds_accepted": 1, "angle_from_the_leaving_atom": 90}, {"atoms": "Si2–F7", "group": "F", "length_ang": 1.727, "bond_order": 0.49, "charge": -0.61, "hydrogen_bonds_accepted": 1, "angle_from_the_leaving_atom": 177}, {"atoms": "Si2–F8", "group": "F", "length_ang": 1.705, "bond_order": 0.49, "charge": -0.64, "hydrogen_bonds_accepted": 0, "angle_from_the_leaving_atom": 92}], "other_changing_bonds": [{"atoms": "N5–H26", "length_ang": 1.39, "bond_order": 0.35}, {"atoms": "F9–H24", "length_ang": 1.16, "bond_order": 0.39}, {"atoms": "O12–H24", "length_ang": 1.188, "bond_order": 0.45}, {"atoms": "O12–H26", "length_ang": 1.149, "bond_order": 0.5}]}, {"point": "intermediate 6", "what": "an adduct", "molecules": "Si₂H₈N₂F₄ + F⁻ + 3 H₂O", "free_energy_at_25_C_kJ_per_mol": {"ωB97M-V": -105.2, "PBE0-D3(BJ)": -89.3, "r²SCAN-D4": -106.9, "LC-ωPBE-D3(BJ)": -97.8, "ωB97M-V in C-PCM": -88.0}, "energy_without_thermal_terms_by_ωB97M-V_kJ_per_mol": -198.4, "centre": "Si2", "centre's_charge": 1.95, "centre's_neighbours": [{"atoms": "Si2–N5", "group": "NH₂(Si), which leaves", "length_ang": 1.959, "bond_order": 0.44, "charge": -0.95, "hydrogen_bonds_accepted": 0}, {"atoms": "Si2–N1", "group": "NH₃", "length_ang": 1.923, "bond_order": 0.47, "charge": -0.78, "hydrogen_bonds_accepted": 0, "angle_from_the_leaving_atom": 89}, {"atoms": "Si2–F3", "group": "F", "length_ang": 1.682, "bond_order": 0.53, "charge": -0.64, "hydrogen_bonds_accepted": 0, "angle_from_the_leaving_atom": 179}, {"atoms": "Si2–F4", "group": "F", "length_ang": 1.683, "bond_order": 0.53, "charge": -0.64, "hydrogen_bonds_accepted": 0, "angle_from_the_leaving_atom": 88}, {"atoms": "Si2–F7", "group": "F", "length_ang": 1.705, "bond_order": 0.49, "charge": -0.63, "hydrogen_bonds_accepted": 1, "angle_from_the_leaving_atom": 88}, {"atoms": "Si2–F8", "group": "F", "length_ang": 1.697, "bond_order": 0.49, "charge": -0.63, "hydrogen_bonds_accepted": 0, "angle_from_the_leaving_atom": 88}]}, {"point": "held point 1", "what": "No lower saddle was found for this part, in which Si2–N5 breaks. In its place this is the structure relaxed with Si2–N5 held apart, from which DFT falls to the bonded side when it's let go.", "force_left_on_that_bond_eV_per_ang": 0.07, "free_energy_at_25_C_kJ_per_mol": {"ωB97M-V": -57.0, "PBE0-D3(BJ)": -41.9, "r²SCAN-D4": -60.8, "LC-ωPBE-D3(BJ)": -44.0, "ωB97M-V in C-PCM": -43.9}, "energy_without_thermal_terms_by_ωB97M-V_kJ_per_mol": -132.0, "centre": "Si2", "centre's_charge": 2.06, "centre's_neighbours": [{"atoms": "Si2–N5", "group": "NH₂(Si), which leaves", "length_ang": 3.418, "bond_order": 0, "charge": -1.05, "hydrogen_bonds_accepted": 0}, {"atoms": "Si2–N1", "group": "NH₃", "length_ang": 1.886, "bond_order": 0.51, "charge": -0.8, "hydrogen_bonds_accepted": 0, "angle_from_the_leaving_atom": 87}, {"atoms": "Si2–F3", "group": "F", "length_ang": 1.625, "bond_order": 0.6, "charge": -0.6, "hydrogen_bonds_accepted": 0, "angle_from_the_leaving_atom": 178}, {"atoms": "Si2–F4", "group": "F", "length_ang": 1.66, "bond_order": 0.57, "charge": -0.62, "hydrogen_bonds_accepted": 0, "angle_from_the_leaving_atom": 87}, {"atoms": "Si2–F7", "group": "F", "length_ang": 1.64, "bond_order": 0.58, "charge": -0.59, "hydrogen_bonds_accepted": 1, "angle_from_the_leaving_atom": 69}, {"atoms": "Si2–F8", "group": "F", "length_ang": 1.632, "bond_order": 0.59, "charge": -0.59, "hydrogen_bonds_accepted": 0, "angle_from_the_leaving_atom": 67}]}, "the products' complex"], "barrier_at_25_C_kJ_per_mol": {"ωB97M-V": 48.2, "PBE0-D3(BJ)": 47.4, "r²SCAN-D4": 46.1, "LC-ωPBE-D3(BJ)": 53.8, "ωB97M-V in C-PCM": 44.5}}, "other_minima": [{"point": "intermediate 7", "what": "an adduct", "molecules": "Si₂H₇N₂F₃ + HF₂⁻ + 3 H₂O", "free_energy_at_25_C_kJ_per_mol": {"ωB97M-V": -9.3, "PBE0-D3(BJ)": -2.1, "r²SCAN-D4": -13.7, "LC-ωPBE-D3(BJ)": -2.8, "ωB97M-V in C-PCM": 4.1}, "energy_without_thermal_terms_by_ωB97M-V_kJ_per_mol": -88.3, "centre": "Si2", "centre's_charge": 1.94, "centre's_neighbours": [{"atoms": "Si2–N5", "group": "NH₂(Si), which leaves", "length_ang": 1.852, "bond_order": 0.54, "charge": -0.97, "hydrogen_bonds_accepted": 0}, {"atoms": "Si2–N1", "group": "NH₂", "length_ang": 1.71, "bond_order": 0.83, "charge": -1.01, "hydrogen_bonds_accepted": 1, "angle_from_the_leaving_atom": 122}, {"atoms": "Si2–F3", "group": "F", "length_ang": 1.71, "bond_order": 0.48, "charge": -0.63, "hydrogen_bonds_accepted": 1, "angle_from_the_leaving_atom": 88}, {"atoms": "Si2–F4", "group": "F", "length_ang": 1.64, "bond_order": 0.6, "charge": -0.59, "hydrogen_bonds_accepted": 0, "angle_from_the_leaving_atom": 111}, {"atoms": "Si2–F8", "group": "F", "length_ang": 1.693, "bond_order": 0.51, "charge": -0.65, "hydrogen_bonds_accepted": 0, "angle_from_the_leaving_atom": 88}]}], "ways_into_side_wells": [{"from": "intermediate 1", "to": "intermediate 7", "point": "saddle 8", "what": "Between the two ends of its descents, H19 moves from F8 to F9 and H22 moves from O10 to N5.", "unstable_mode_per_cm": "857i", "that_mode_mostly_changes": ["N5–H22", "O10–H22"], "free_energy_at_25_C_kJ_per_mol": {"ωB97M-V": 16.3, "PBE0-D3(BJ)": 16.2, "r²SCAN-D4": 4.8, "LC-ωPBE-D3(BJ)": 16.5, "ωB97M-V in C-PCM": 23.7}, "energy_without_thermal_terms_by_ωB97M-V_kJ_per_mol": -46.2, "centre": "Si2", "centre's_charge": 1.92, "centre's_neighbours": [{"atoms": "Si2–N5", "group": "NH(Si), which leaves", "length_ang": 1.805, "bond_order": 0.6, "charge": -1.09, "hydrogen_bonds_accepted": 1}, {"atoms": "Si2–N1", "group": "NH₂", "length_ang": 1.703, "bond_order": 0.84, "charge": -1.05, "hydrogen_bonds_accepted": 0, "angle_from_the_leaving_atom": 124}, {"atoms": "Si2–F3", "group": "F", "length_ang": 1.65, "bond_order": 0.58, "charge": -0.61, "hydrogen_bonds_accepted": 0, "angle_from_the_leaving_atom": 113}, {"atoms": "Si2–F4", "group": "F", "length_ang": 1.723, "bond_order": 0.47, "charge": -0.65, "hydrogen_bonds_accepted": 0, "angle_from_the_leaving_atom": 88}, {"atoms": "Si2–F7", "group": "F", "length_ang": 1.712, "bond_order": 0.49, "charge": -0.66, "hydrogen_bonds_accepted": 0, "angle_from_the_leaving_atom": 90}], "other_changing_bonds": [{"atoms": "N5–H22", "length_ang": 1.348, "bond_order": 0.38}, {"atoms": "F8–H19", "length_ang": 1.096, "bond_order": 0.45}, {"atoms": "F9–H19", "length_ang": 1.194, "bond_order": 0.36}, {"atoms": "O10–H22", "length_ang": 1.179, "bond_order": 0.46}]}], "net_reaction": {"about": "That bond's reaction with the neutral reagent, between separate molecules in the continuum with no explicit water, each at 1 mol/L but for water, which is pure. Against eight measured equilibria, ωB97M-V's net reactions are 28 kJ/mol (109%) too favourable for the four in which HF replaces a borate's OH, and 6 (47%) off on average for the rest. Against the NBS tables (Wagman et al., J. Phys. Chem. Ref. Data 11, Suppl. 2, 1982), ωB97M-V in SMD hydrates a lone HF 14 kJ/mol (43%) too weakly, and a water 4 kJ/mol (16%) too strongly, which by itself makes the side with HF too high.", "smiles": "F + N[Si](F)(F)N[SiH3] >> N[SiH3] + N[Si](F)(F)F", "free_energy_at_25_C_kJ_per_mol": {"ωB97M-V": -58.0, "PBE0-D3(BJ)": -54.3, "r²SCAN-D4": -63.6, "LC-ωPBE-D3(BJ)": -52.3, "CCSD(T)": -59.2, "ωB97M-V in C-PCM": -59.7}, "energy_without_thermal_terms_by_ωB97M-V_kJ_per_mol": -50.5}, "other_saddles_or_held_points": {"about": "These are the structures' own B3LYP-D4 energies, with no thermal terms, above the reactants' complex. None is on the paths above.", "list": [{"between": ["intermediate 2", "an adduct"], "is_a_saddle": true, "energy_kJ_per_mol": -27.9, "changing_bonds_ang": ["N–H 1.23", "F–H 1.22"]}, {"between": ["an adduct", "an adduct"], "is_a_saddle": true, "energy_kJ_per_mol": -27.5, "changing_bonds_ang": ["N–H 1.21", "F–H 1.24", "F–H 1.11", "F–H 1.18"]}, {"between": ["intermediate 4", "an adduct"], "is_a_saddle": true, "energy_kJ_per_mol": -15.8, "changing_bonds_ang": ["Si–F 2.82"]}, {"between": ["intermediate 7", "an adduct"], "is_a_saddle": true, "energy_kJ_per_mol": -4.9, "changing_bonds_ang": ["N–H 1.36", "F–H 1.32", "O–H 1.17", "O–H 1.08"]}, {"between": ["intermediate 7", "an adduct"], "is_a_saddle": true, "energy_kJ_per_mol": -1.6, "changing_bonds_ang": ["Si–O 2.56", "F–H 1.09", "F–H 1.21"]}, {"between": ["intermediate 4", "an adduct"], "is_a_saddle": true, "energy_kJ_per_mol": 0.8, "changing_bonds_ang": ["N–H 1.38", "O–H 1.12", "O–H 1.16", "O–H 1.33"]}, {"between": ["intermediate 7", "intermediate 2"], "is_a_saddle": true, "energy_kJ_per_mol": 1.9, "changing_bonds_ang": ["N–H 1.44", "O–H 1.12", "O–H 1.06", "O–H 1.44"]}, {"between": ["the reactants' complex", "an adduct"], "is_a_saddle": true, "energy_kJ_per_mol": 16.2, "changing_bonds_ang": ["Si–O 2.83"]}, {"between": ["the reactants' complex", "intermediate 2"], "is_a_saddle": true, "energy_kJ_per_mol": 23.3, "changing_bonds_ang": ["Si–F 2.92"]}]}, "starts_in_the_search": 8357, "doubts": ["Some of these results are doubtful; see the notes after them."], "series": ["Si–NHSiH₃, with NH₂ or F on the centre, in which what changes is the number of F groups on the centre", "Si(NH₂)F₂–NHSiH₃ with each etchant"], "structures_ang": {"the separate cluster": ["N 0.248 1.161 1.427", "Si 1.192 0.328 0.321", "F 2.471 -0.463 0.915", "F 1.914 1.456 -0.581", "N 0.290 -0.795 -0.556", "Si -1.391 -0.720 -1.014", "H 0.493 2.091 1.761", "H -0.384 0.680 2.063", "H 0.787 -1.632 -0.867", "H -2.291 -1.127 0.095", "H -1.588 -1.644 -2.155", "H -1.741 0.665 -1.408"], "the reactants' complex": ["N 2.395 0.377 0.313", "Si 1.414 1.667 -0.172", "F 2.119 2.699 -1.195", "F 1.242 2.595 1.139", "N -0.035 1.180 -0.865", "Si -0.964 1.804 -2.195", "F -3.721 -0.918 -1.401", "F 1.854 -2.059 -1.414", "F -1.825 -0.900 -0.011", "O 1.066 -1.183 2.388", "O 0.167 -2.581 0.223", "O -1.408 0.086 2.425", "H 3.283 0.576 0.775", "H 2.486 -0.415 -0.329", "H -0.510 0.384 -0.413", "H -1.154 0.763 -3.236", "H -0.242 2.958 -2.777", "H -2.307 2.245 -1.742", "H 1.119 -2.287 -0.728", "H -2.905 -0.910 -0.804", "H 0.207 -0.716 2.523", "H 1.560 -0.594 1.772", "H 0.526 -2.211 1.073", "H -0.633 -2.015 0.055", "H -1.674 -0.273 1.544", "H -2.056 -0.271 3.052"], "saddle 1": ["N 2.333 0.195 1.112", "Si 1.721 1.362 0.024", "F 1.473 2.635 1.020", "F 2.837 1.991 -0.962", "N 0.189 1.217 -0.688", "Si -1.191 2.250 -0.470", "F -3.139 -1.072 -0.703", "F 2.211 -0.541 -1.473", "F -1.372 -1.206 -2.153", "O -2.191 -0.839 1.800", "O 0.681 -2.273 -1.054", "O 0.363 -1.847 1.529", "H 2.679 0.557 2.001", "H 2.976 -0.502 0.741", "H 0.017 0.414 -1.294", "H -0.824 3.677 -0.647", "H -1.804 2.113 0.878", "H -2.195 1.872 -1.491", "H 1.487 -1.416 -1.281", "H -2.301 -1.130 -1.402", "H -2.181 0.106 2.014", "H -2.572 -0.888 0.892", "H -0.156 -1.939 -1.495", "H 0.509 -2.201 -0.062", "H -0.536 -1.457 1.654", "H 0.985 -1.078 1.511"], "intermediate 1": ["N 1.397 -0.718 0.824", "Si 0.625 -1.048 -0.734", "F -0.538 -2.051 0.067", "F 1.209 -2.367 -1.513", "N -0.664 -0.136 -1.462", "Si -2.327 -0.641 -1.591", "F 1.816 -0.067 -1.515", "F 3.142 -2.408 1.348", "F -0.853 1.440 2.542", "O -0.578 2.183 0.273", "O -1.732 -1.228 2.506", "O 2.007 2.525 -0.515", "H 1.901 0.168 0.869", "H 0.772 -0.764 1.629", "H -0.360 0.486 -2.212", "H -2.490 -2.014 -2.132", "H -2.983 0.306 -2.529", "H -3.022 -0.565 -0.285", "H 2.401 -1.701 1.114", "H -0.712 1.764 1.571", "H 0.358 2.438 0.063", "H -0.731 1.395 -0.305", "H -1.404 -1.574 1.656", "H -1.428 -0.299 2.519", "H 2.051 1.672 -0.994", "H 2.143 3.204 -1.194"], "saddle 2": ["N 2.551 0.026 0.493", "Si 1.842 0.628 -0.985", "F 2.726 0.439 -2.363", "F 2.512 2.177 -0.716", "N 0.245 1.304 -1.194", "Si -1.013 0.581 -2.155", "F -3.391 -0.007 1.206", "F 1.139 -0.972 -1.258", "F -2.678 -2.144 0.750", "O 0.554 -0.462 2.289", "O -0.175 -2.203 0.762", "O -1.108 1.457 1.451", "H 2.813 -0.960 0.495", "H 3.314 0.580 0.878", "H 0.247 2.324 -1.230", "H -0.540 0.081 -3.472", "H -2.023 1.642 -2.406", "H -1.683 -0.537 -1.454", "H 0.195 -1.854 -0.084", "H -3.069 -1.011 0.989", "H -0.104 0.274 2.126", "H 1.353 -0.180 1.734", "H -1.193 -2.192 0.699", "H 0.132 -1.411 1.543", "H -1.964 0.986 1.337", "H -0.680 1.433 0.565"], "intermediate 2": ["N -1.333 -0.847 0.028", "Si -0.280 -1.828 -1.254", "F -1.607 -1.829 -2.223", "F 0.549 -2.801 -2.365", "N 0.921 -0.616 -1.320", "Si 2.375 -0.659 -2.263", "F -0.274 -3.057 -0.162", "F 1.006 2.086 -0.014", "F 1.877 1.348 1.967", "O -2.263 1.470 2.498", "O -1.626 2.094 -0.184", "O -0.080 -0.334 2.632", "H -2.218 -1.326 0.219", "H -0.854 -0.748 0.941", "H 1.463 1.717 1.008", "H 2.121 -0.731 -3.725", "H 3.265 -1.792 -1.903", "H 3.104 0.606 -1.987", "H 0.802 0.251 -0.788", "H -1.576 0.108 -0.274", "H -1.543 0.823 2.654", "H -2.116 1.758 1.571", "H -0.640 2.186 -0.156", "H -1.952 2.845 -0.701", "H 0.170 -0.957 3.330", "H 0.710 0.234 2.473"], "saddle 3": ["N -0.634 0.246 -2.375", "Si -1.178 -0.835 -0.911", "F -2.690 -1.162 -1.474", "F -0.434 -2.123 -1.705", "N -0.949 -1.586 0.625", "Si -0.202 -3.103 0.964", "F 0.733 3.808 0.068", "F 1.152 2.318 -1.622", "F -1.616 0.643 -0.191", "O -0.456 2.128 1.848", "O 1.431 -0.126 -0.491", "O 1.493 0.247 2.298", "H -0.101 -0.280 -3.074", "H -0.061 1.067 -2.106", "H 1.494 -0.062 0.488", "H 1.229 -3.172 0.565", "H -0.892 -4.244 0.308", "H -0.271 -3.309 2.435", "H 0.931 3.110 -0.745", "H -1.463 0.616 -2.853", "H -0.957 1.584 1.210", "H -0.020 2.801 1.279", "H 1.524 0.797 -0.807", "H -1.182 -1.021 1.439", "H 2.300 0.688 2.601", "H 0.818 0.969 2.227"], "intermediate 3": ["N -0.577 0.395 -2.443", "Si -0.779 -0.724 -0.845", "F -2.284 -1.173 -1.490", "F 0.019 -1.961 -1.691", "N -0.834 -1.669 0.645", "Si -0.178 -3.223 0.919", "F 0.972 3.890 0.032", "F 1.462 2.218 -1.478", "F -1.469 0.667 -0.113", "O -0.433 2.330 1.818", "O 0.962 -0.042 -0.389", "O 1.442 0.377 2.193", "H -0.245 -0.151 -3.243", "H 0.064 1.193 -2.330", "H 1.138 0.002 0.597", "H 1.294 -3.302 0.699", "H -0.774 -4.299 0.075", "H -0.432 -3.593 2.340", "H 1.202 3.133 -0.675", "H -1.487 0.782 -2.708", "H -0.892 1.761 1.167", "H 0.053 2.973 1.259", "H 1.231 0.848 -0.763", "H -1.314 -1.240 1.433", "H 0.779 1.115 2.216", "H 1.079 -0.308 2.774"], "saddle 4": ["N -0.471 -0.233 0.771", "Si 0.679 -0.536 -0.773", "F 2.011 -0.686 0.272", "F 1.651 -0.811 -2.138", "N 0.949 1.309 -0.910", "Si -0.204 2.302 -1.786", "F 0.949 0.870 3.063", "F -1.573 -3.535 -0.776", "F -0.734 -0.502 -1.715", "O 1.556 2.333 1.330", "O 0.420 -2.320 -0.587", "O -2.623 -2.303 1.348", "H 0.059 -0.041 1.635", "H -1.107 -1.020 0.971", "H 1.873 1.433 -1.338", "H 0.271 3.710 -1.735", "H -0.354 1.927 -3.213", "H -1.517 2.226 -1.104", "H 1.247 1.611 2.237", "H -1.082 0.578 0.634", "H 1.232 1.878 0.318", "H 1.092 3.178 1.436", "H 1.019 -2.753 0.038", "H -0.601 -2.933 -0.698", "H -2.434 -2.840 2.132", "H -2.309 -2.847 0.587"], "intermediate 4": ["N -0.242 0.560 -1.719", "Si 1.368 0.059 -0.773", "F 2.763 -0.369 0.085", "F 1.444 1.659 -0.159", "N 0.308 -0.330 0.865", "Si 1.228 -0.468 2.411", "F 2.256 0.536 -2.127", "F -2.822 -0.308 -0.642", "F -2.366 0.991 1.182", "O -0.793 3.176 0.631", "O 1.086 -1.553 -1.334", "O -1.459 -2.682 -1.089", "H -0.328 1.578 -1.794", "H -2.623 0.346 0.291", "H -0.449 0.359 0.997", "H 0.216 -0.538 3.491", "H 2.006 -1.719 2.379", "H 2.065 0.731 2.590", "H 0.031 2.721 0.376", "H -1.138 0.219 -1.336", "H -1.413 2.443 0.827", "H -1.988 -1.880 -0.899", "H -0.189 -1.214 0.707", "H -0.545 -2.339 -1.219", "H 1.773 -2.178 -1.064", "H -0.190 0.200 -2.677"], "saddle 5": ["N -0.028 0.310 -2.190", "Si 1.407 -0.592 -1.297", "F 2.548 -1.394 -0.379", "F 2.065 -1.006 -2.732", "N 0.071 0.004 1.508", "Si 0.832 -1.050 2.635", "F 0.302 -1.763 -0.942", "F -2.995 0.308 0.815", "F -2.021 1.695 -0.719", "O 0.238 3.086 -0.060", "O 1.921 0.910 -0.793", "O -2.342 -2.241 0.060", "H -0.539 -0.322 -2.814", "H -2.536 0.989 0.078", "H 0.327 0.990 1.521", "H 0.634 -2.457 2.204", "H 2.279 -0.725 2.665", "H 0.330 -0.958 4.039", "H -0.626 2.657 -0.239", "H 0.320 1.078 -2.774", "H 0.884 2.394 -0.306", "H -2.628 -1.346 0.340", "H -0.933 -0.081 1.350", "H -1.431 -2.108 -0.251", "H 2.656 0.890 -0.161", "H -0.735 0.733 -1.558"], "the products' complex": ["N -1.827 0.538 0.073", "Si -1.327 -1.198 0.826", "F -2.906 -1.296 1.463", "F -0.867 -2.622 1.625", "N 1.505 1.114 1.584", "Si 2.815 -0.015 1.018", "F 0.359 2.292 -0.384", "F 0.235 -0.989 0.177", "F -0.829 -0.281 2.217", "O 0.851 1.041 -2.595", "O -1.793 -2.013 -0.641", "O -1.216 -0.809 -3.049", "H -1.023 1.167 -0.112", "H -2.327 0.431 -0.812", "H -2.709 -2.323 -0.614", "H 4.077 0.639 1.430", "H 2.743 -0.114 -0.448", "H 2.648 -1.304 1.711", "H 1.078 1.680 0.761", "H -2.455 1.039 0.706", "H 0.686 1.533 -1.740", "H 1.659 0.533 -2.432", "H 1.830 1.778 2.296", "H 0.696 0.595 1.980", "H -0.495 -0.169 -2.854", "H -1.409 -1.250 -2.187"], "saddle 6": ["N -0.945 0.592 1.350", "Si -0.610 -0.431 -0.222", "F -0.414 1.051 -1.003", "F 0.494 -1.090 -1.285", "N -2.187 -0.780 -0.813", "Si -3.153 0.157 -1.891", "F -0.384 -1.726 0.801", "F 1.648 0.244 0.819", "F 2.674 2.301 0.581", "O 2.353 -3.165 -0.746", "O 0.349 3.641 -0.134", "O 3.131 -1.803 1.576", "H -1.444 1.466 1.157", "H -0.051 0.837 1.791", "H -2.593 -1.663 -0.507", "H -2.520 0.347 -3.224", "H -3.442 1.514 -1.354", "H -4.440 -0.558 -2.082", "H 2.217 1.358 0.680", "H -1.494 0.066 2.036", "H 2.689 -2.786 0.097", "H 1.668 -2.525 -1.012", "H 1.223 3.310 0.155", "H -0.072 2.840 -0.493", "H 2.736 -2.175 2.378", "H 2.567 -1.021 1.348"], "intermediate 5": ["N -1.316 1.188 -1.009", "Si -1.593 0.988 0.935", "F -2.192 -0.612 0.650", "F -1.952 0.875 2.590", "N 0.102 0.321 1.126", "Si 1.447 1.320 1.561", "F -1.025 2.595 1.079", "F 1.580 0.182 -2.920", "F -3.169 1.581 0.633", "O 3.036 -2.383 0.344", "O 0.914 -1.159 -1.010", "O -1.490 -2.441 -1.226", "H -1.458 0.313 -1.520", "H -1.967 1.872 -1.401", "H 0.616 -0.560 -0.241", "H 2.628 0.435 1.772", "H 1.290 2.123 2.805", "H 1.776 2.251 0.452", "H 0.076 -0.528 1.697", "H -0.371 1.509 -1.238", "H 3.228 -1.710 1.015", "H 2.284 -2.002 -0.164", "H 1.289 -0.372 -2.124", "H 0.112 -1.704 -1.210", "H -1.855 -1.818 -0.559", "H -1.989 -2.262 -2.038"], "saddle 7": ["N 0.006 -1.385 1.210", "Si 0.185 0.431 0.534", "F 0.421 2.018 0.002", "F 0.958 -0.205 -0.859", "N -1.460 0.302 -0.331", "Si -2.941 0.711 0.519", "F 1.718 0.464 1.328", "F -0.551 0.951 1.981", "F -0.162 -3.403 -0.847", "O 3.847 1.990 0.614", "O 3.235 0.950 -1.953", "O -1.843 -1.909 -1.520", "H -0.901 -1.547 1.657", "H 0.111 -2.115 0.485", "H 2.412 0.521 -1.646", "H -3.140 -0.248 1.630", "H -4.068 0.557 -0.439", "H -2.980 2.100 1.036", "H -1.392 0.882 -1.175", "H 0.714 -1.568 1.926", "H 3.628 2.929 0.710", "H 3.052 1.510 0.935", "H 3.565 1.389 -1.140", "H -0.993 -2.684 -1.220", "H -1.764 -1.721 -2.469", "H -1.657 -0.918 -0.969"], "intermediate 6": ["N -0.721 -1.272 0.509", "Si 0.836 -1.683 -0.542", "F 0.336 -3.288 -0.624", "F 2.230 -1.982 -1.437", "N 1.381 0.194 -0.424", "Si 1.085 1.249 -1.852", "F 1.668 -1.960 0.920", "F -0.038 -1.286 -1.943", "F -0.038 1.186 1.708", "O -3.005 0.042 -0.899", "O -2.080 2.213 0.508", "O 1.680 -0.212 3.155", "H -0.984 -2.073 1.090", "H -0.579 -0.466 1.144", "H 2.385 0.190 -0.207", "H 1.746 2.543 -1.558", "H -0.367 1.457 -1.990", "H 1.696 0.644 -3.050", "H 0.936 0.647 0.409", "H -1.541 -1.028 -0.070", "H -2.709 0.858 -0.421", "H -2.758 0.195 -1.823", "H -2.703 2.522 1.182", "H -1.297 1.851 1.015", "H 1.808 -0.920 2.499", "H 1.031 0.381 2.701"], "held point 1": ["N -0.870 -1.401 0.706", "Si 0.334 -2.032 -0.602", "F -0.466 -3.440 -0.728", "F 1.483 -2.431 -1.732", "N 1.950 0.963 -0.281", "Si 1.884 1.696 -1.826", "F 1.473 -2.087 0.577", "F -0.267 -0.887 -1.599", "F -0.203 1.076 1.660", "O -3.410 -0.391 -0.411", "O -2.058 1.947 0.087", "O 1.581 -0.310 3.029", "H -0.939 -2.037 1.506", "H -0.593 -0.465 1.088", "H 2.831 0.695 0.151", "H 2.684 2.951 -1.956", "H 0.469 2.035 -2.112", "H 2.397 0.780 -2.881", "H 1.212 1.111 0.415", "H -1.823 -1.270 0.323", "H -2.979 0.491 -0.278", "H -3.441 -0.511 -1.372", "H -2.581 2.608 0.563", "H -1.340 1.666 0.725", "H 1.758 -1.013 2.385", "H 0.914 0.258 2.565"], "intermediate 7": ["N 2.237 0.103 -0.145", "Si 1.112 0.969 0.808", "F 0.614 1.900 -0.537", "F 1.370 2.356 1.644", "N -0.642 0.406 0.994", "Si -1.692 1.280 2.190", "F -2.268 0.242 -1.276", "F 1.490 0.064 2.189", "F -1.046 -0.974 -2.791", "O 0.704 1.078 -3.242", "O -0.667 -2.429 1.216", "O 0.705 -2.199 -1.138", "H 2.536 0.467 -1.047", "H 2.969 -0.438 0.308", "H -0.637 -0.614 1.241", "H -1.036 1.187 3.507", "H -1.803 2.674 1.720", "H -2.998 0.592 2.176", "H -0.163 -2.462 0.361", "H -1.711 -0.339 -2.001", "H 0.715 1.445 -2.339", "H 0.100 0.308 -3.167", "H -1.141 0.439 0.078", "H -0.070 -2.815 1.874", "H 0.066 -1.802 -1.775", "H 1.257 -1.437 -0.846"], "saddle 8": ["N 2.193 1.731 -2.029", "Si 0.856 0.814 -2.551", "F 0.712 0.260 -4.099", "F 1.654 -0.652 -2.123", "N -0.512 0.318 -1.484", "Si -0.852 -1.399 -1.197", "F -0.005 2.229 -2.984", "F 1.337 -1.703 2.756", "F 1.974 0.267 1.778", "O -0.061 1.397 0.756", "O -2.120 0.636 2.193", "O -1.339 -1.885 2.822", "H 3.032 1.316 -1.639", "H 2.219 2.744 -2.067", "H -1.365 0.825 -1.742", "H 0.074 -1.932 -0.178", "H -0.777 -2.198 -2.440", "H -2.238 -1.466 -0.670", "H 1.651 -0.764 2.287", "H 0.757 0.969 1.165", "H -0.842 1.158 1.348", "H -0.255 0.885 -0.288", "H -1.877 -0.292 2.455", "H -2.252 1.114 3.026", "H -0.353 -1.866 2.778", "H -1.610 -2.506 2.128"]}, "notes_on_the_results": {"doubts": ["Another path's highest level is nearly as low, and its barrier differs by over 10 kJ/mol. Which of the two is taken is uncertain."]}, "run_times": ["search by a learned potential (OrbMol-v2) plus a model of solvation (26 atoms): 958 s on 32 vCPUs (Intel Xeon).", "convergence of saddles, with the descents to their ends, by B3LYP-D4 in C-PCM water, in PySCF, 18 runs (26 atoms): 257 to 1,039 s each on 8 vCPUs (AMD EPYC, Intel Xeon).", "relaxation of the lowest candidates by B3LYP-D4 in C-PCM water, in PySCF, 9 runs (26 atoms): 276 to 736 s each on 8 vCPUs (AMD EPYC, Intel Xeon).", "vibrations by B3LYP-D4 in C-PCM water, in PySCF, 18 runs (26 atoms): 621 to 1,297 s each on 16 vCPUs (AMD EPYC, Intel Xeon).", "def2-TZVPD single points in PySCF, in four functionals in SMD water, and in ωB97M-V also in C-PCM and a vacuum, 30 runs (2 to 26 atoms): 11 to 1,427 s each on 4 vCPUs (AMD EPYC, Intel Xeon).", "search by a learned potential (OrbMol-v2) plus a model of solvation, 4 runs (12 to 26 atoms): 94 to 1,089 s each on 16 vCPUs (AMD EPYC).", "relaxed scan of a bond by B3LYP-D4 in C-PCM water, in PySCF (26 atoms): 517 s on 8 vCPUs (AMD EPYC).", "relaxation of the lowest candidates by B3LYP-D4 in C-PCM water, in PySCF, 9 runs (2 to 14 atoms): 12 to 152 s each on 4 vCPUs (AMD EPYC).", "vibrations by B3LYP-D4 in C-PCM water, in PySCF, 6 runs (2 to 14 atoms): 7 to 282 s each on 4 vCPUs (AMD EPYC).", "search by a learned potential (OrbMol-v2) plus a model of solvation, 3 runs (2 to 7 atoms): 11 to 131 s each on 4 vCPUs (AMD EPYC)."]}